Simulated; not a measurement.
{"formula": "Sc3Zr2Ni2", "space_group": "C2/m", "property": "orbital make-up of the electronic states", "method": {"name": "r²SCAN, with Löwdin's projections of the states", "program": "our DFT code", "known_error": "In our tests on 61 crystals, our DFT code and VASP agreed within 0.05 eV on a centre and 1 point on a share nine times in ten, but another choice of orbitals often changes a share by 10 to 60% of itself, and typically moves a centre by 0.1 eV, or by 0.3 for an early metal's d and 0.7 for a metal's p."}, "notes": ["Our DFT code projects the states on free atoms' orbitals, made orthogonal by Löwdin's method, and our own script averages over energy, so counts and shares are approximate.", "A shell's centre is the mean energy of the middle 80% of its filled states, over all its element's atoms, and its marks are the means around their 10% and 90% points. Its count includes its share of the bonds, so a formally empty shell has one too.", "Energies are from the Fermi level, and states are counted down to −12 eV, or −17 for Sc 3d and Zr 4d. A shell may have gaps between its marks, so its centre is a mean and needn't be a level. Weight in a distant band can pull a mark far out, and the centre too.", "Densities of states are of both spins, and are converged to about 5%, except beside narrow peaks and in dips. Those at the Fermi level are averaged over about 0.1 eV, so beside a steep edge they take in its tail.", "The rest of the states lies in shells that aren't named, such as most elements' outer s, or in no orbital, as between the atoms. Most metals' empty p shells aren't projected on, so their neighbours' counts and shares take in part of that weight.", "The d shell of Sc is wide enough to take in part of the neighbours' states, so its weight in the filled states and at the Fermi level can be too high."], "caution": "The crystal's structure or ground state is in some doubt; see the notes after the results.", "structure": {"cell": {"a": 11.231, "b": 3.259, "c": 8.336, "beta": 115.57}, "sites": [["Sc", "2a", 0, 0, 0], ["Sc", "4i", 0.1131, 0, 0.4339], ["Zr", "4i", 0.3371, 0, 0.1832], ["Ni", "4i", 0.3263, 0, 0.7667]], "relaxed_in": "r²SCAN", "starting_structure": "a calculated one from the Alexandria database"}, "values": {"filled_shells": {"Sc 3d": {"electrons_per_atom": 1.9, "centre_eV": -1.52, "lower_mark_eV": -3.1, "upper_mark_eV": -0.2}, "Zr 4d": {"electrons_per_atom": 3.2, "centre_eV": -1.51, "lower_mark_eV": -3.2, "upper_mark_eV": -0.3}, "Ni 3d": {"electrons_per_atom": 8.8, "centre_eV": -2.38, "lower_mark_eV": -2.9, "upper_mark_eV": -1.5}}, "states_at_the_fermi_level_per_eV_per_atom": 0.85, "mean_states_per_eV_per_atom_in_ranges_from_the_fermi_level": {"−1.5 to 0 eV": 0.91, "−0.3 to 0 eV": 1.02, "0 to 0.3 eV": 0.89, "0 to 1.5 eV": 1.07}, "shares_at_the_fermi_level_percent": {"Zr 4d": 36, "Sc 3d": 35, "Ni 3d": 11, "the rest": 18}, "states_at_the_fermi_level_per_eV_per_atom_of_its_element": {"Sc 3d": 0.7, "Zr 4d": 1.05, "Ni 3d": 0.32}}, "ground_state": {"method": "r²SCAN", "program": "our DFT code", "energy_above_hull_meV_per_atom": 50, "magnetic_order": "antiferromagnetic", "kind_of_order_is_decided_in_this_method": false}, "notes_on_the_results": {"notes": ["Within 1.5 eV of the Fermi level the density of states, per eV and atom and averaged over about 0.1 eV, is highest (1.69) at the upper end of that range. Within 1.5 eV of the Fermi level it is lowest (0.71) at −1.00 eV.", "The remaining notes are on the crystal's structure and ground state.", "The magnetic order is undecided, since the lowest states are too close to rank with confidence. DFT often gives a metal weak moments that the real one lacks, so this one's may not be real."]}, "run_times": {"this_property": ["Our DFT code, r²SCAN single point with density of states (14 atoms, 11×11×11 k-mesh, 21×21×21 k-mesh for the density of states, spin-polarised): 17 min on 16 vCPUs (AMD EPYC)."]}}